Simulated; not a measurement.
{"formula": "Sr3LaAu4", "space_group": "Im-3m", "property": "plasma frequency and Fermi velocity", "method": {"name": "r²SCAN", "program": "The DFT code and BoltzTraP2 26.3.1", "known_error": "In our tests on 28 metals, its plasma frequencies missed the measured ones by 13% in the median and were mostly too high, most of all in the magnets Fe and FeSn, at 1.7 and 2.6 times the measured."}, "notes": ["BoltzTraP2 interpolated the bands from 47 irreducible k-points. The sums over the Fermi surface are at 300 K, without spin–orbit coupling. The plasma frequency is Drude's, unscreened. All electrons are taken to have one mean free path λ, which isn't calculated. Correlations that make electrons heavier are left out."], "values": {"plasma_frequency_eV": 5.46, "rms_fermi_velocity_1e5_m_per_s": 6.59, "resistivity_times_mean_free_path_1e-16_ohm_m2": 11.3}, "structure": {"cell": {"a": 7.575}, "sites": [["Sr", "6b", 0, 0.5, 0.5], ["La", "2a", 0, 0, 0], ["Au", "8c", 0.25, 0.25, 0.25]], "relaxed_in": "r²SCAN", "starting_structure": "a calculated one from the Alexandria database"}, "ground_state": {"method": "r²SCAN", "program": "dft", "energy_above_hull_meV_per_atom": 61, "magnetic_order": "none"}, "notes_on_the_results": {"notes": ["On their own k-mesh, these sums have 0.71 states per eV and atom at the Fermi level."]}, "run_times": {"this_property": ["r²SCAN single point with band energies, 2 runs (8 atoms, 6×6×6 k-mesh): 11 s (bands at 20 k-points) and 16 s (bands at 47 k-points) on 4 vCPUs (AMD EPYC).", "r²SCAN single point with band energies (8 atoms, 6×6×6 k-mesh, bands at 320 k-points): 25 s on 16 vCPUs (AMD EPYC).", "BoltzTraP2, band interpolation and Boltzmann transport, 2 runs (8 atoms, 6 bands): 8 s (20 irreducible k-points) and 8 s (47 irreducible k-points) on 4 vCPUs (AMD EPYC).", "Together these used 9.5 vCPU-minutes."]}}